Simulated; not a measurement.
{"series": "Wet etching by H₂SO₄, with 3 further water molecules: Si–N(SiH₃)₂, with NH₂ or OH on the centre", "what_changes": "the number of OH groups on the centre", "about": "These values are gathered from the members' own records, and the series may have further members that aren't given here. A pair of members is compared in the methods that have both. The methods disagree on it if two put it in opposite orders, each by more than any stated margin, and it's otherwise too close to tell if one is within that margin. Signs are counted likewise. A percentage is null where the mean size is within the margin. Agreement between methods doesn't show that they're right.", "quantities": [{"quantity": "the free-energy barrier at 25 °C, in kJ/mol, as the largest rise from the separate reactants, their complex or an intermediate", "methods_and_checks": ["Each cluster is a free molecule, whose name gives the bond that breaks after a dash, or as atoms 1 and 2 of its SMILES, and one step's rate isn't a film's etch rate. The functionals' values are def2-TZVPD single points by PySCF 2.15.1, in SMD water unless another continuum is named, on B3LYP-D4's structures, which a learned potential proposed, and with B3LYP-D4's vibrations. Any CCSD(T) is Psi4 1.11's DLPNO, with MP2's correction to the basis limit and ωB97M-V's solvation. The separate reactants are the cluster alone, and the etchant with its waters, each at 1 mol/L but for water, which is pure. Every method's barrier is along the path whose top is the lowest found by ωB97M-V, though it may start from a minimum beside that path, and every method's highest free energy is on that same path, which needn't be the lowest by the other methods. These calculations missed their check against measurements. ωB97M-V's barriers are 13 kJ/mol (17%) off on average for molecules in water, and order 49 of 53 clearly different pairs rightly, but its differences are about as far off as the measured ones are large. Against films' etch rates it's 27 kJ/mol (30%) off for Si, Ge and their compounds, and 44 (54%) too low for metals' oxides. It orders only 24 of 35 clear pairs of films rightly, and wrongly makes nitride faster than silica in dilute HF, and Ge slower than Si in H₂O₂.", "The etchant's parts start together, and the cost of bringing them together from a dilute bath is left out."]}, {"quantity": "the path's highest free energy above the separate reactants at 25 °C, in kJ/mol", "methods_and_checks": ["Each cluster is a free molecule, whose name gives the bond that breaks after a dash, or as atoms 1 and 2 of its SMILES, and one step's rate isn't a film's etch rate. The functionals' values are def2-TZVPD single points by PySCF 2.15.1, in SMD water unless another continuum is named, on B3LYP-D4's structures, which a learned potential proposed, and with B3LYP-D4's vibrations. Any CCSD(T) is Psi4 1.11's DLPNO, with MP2's correction to the basis limit and ωB97M-V's solvation. The separate reactants are the cluster alone, and the etchant with its waters, each at 1 mol/L but for water, which is pure. Every method's barrier is along the path whose top is the lowest found by ωB97M-V, though it may start from a minimum beside that path, and every method's highest free energy is on that same path, which needn't be the lowest by the other methods. These calculations missed their check against measurements. ωB97M-V's barriers are 13 kJ/mol (17%) off on average for molecules in water, and order 49 of 53 clearly different pairs rightly, but its differences are about as far off as the measured ones are large. Against films' etch rates it's 27 kJ/mol (30%) off for Si, Ge and their compounds, and 44 (54%) too low for metals' oxides. It orders only 24 of 35 clear pairs of films rightly, and wrongly makes nitride faster than silica in dilute HF, and Ge slower than Si in H₂O₂.", "The etchant's parts start together, and the cost of bringing them together from a dilute bath is left out."], "members": [{"member": "Si(NH₂)₃–N(SiH₃)₂", "ωB97M-V": -16.2, "PBE0-D3(BJ)": -18.0, "r²SCAN-D4": -15.3, "LC-ωPBE-D3(BJ)": -23.3}, {"member": "Si(OH)₃–N(SiH₃)₂", "ωB97M-V": 41.8, "PBE0-D3(BJ)": 46.4, "r²SCAN-D4": 45.8, "LC-ωPBE-D3(BJ)": 43.3, "ωB97M-V in C-PCM": 28.4}]}, {"quantity": "the free energy of the whole reaction with the neutral reagent, between separate molecules with no explicit water at 25 °C, in kJ/mol", "methods_and_checks": ["Each cluster is a free molecule, whose name gives the bond that breaks after a dash, or as atoms 1 and 2 of its SMILES, and one step's rate isn't a film's etch rate. The functionals' values are def2-TZVPD single points by PySCF 2.15.1, in SMD water unless another continuum is named, on B3LYP-D4's structures, which a learned potential proposed, and with B3LYP-D4's vibrations. Any CCSD(T) is Psi4 1.11's DLPNO, with MP2's correction to the basis limit and ωB97M-V's solvation. The separate reactants are the cluster alone, and the etchant with its waters, each at 1 mol/L but for water, which is pure.", "Against eight measured equilibria, ωB97M-V's net reactions are 28 kJ/mol (109%) too favourable for the four in which HF replaces a borate's OH, and 6 (47%) off on average for the rest."], "members": [{"member": "Si(NH₂)₃–N(SiH₃)₂", "note": "The form of N[Si](N)(N)OS(=O)(=O)O that is used has NH₃(Si) and O(S) in place of the named form's NH₂(Si) and OH(S), since none was found that is clearly lower by ωB97M-V.", "ωB97M-V": -118.1, "PBE0-D3(BJ)": -117.4, "r²SCAN-D4": -122.5, "LC-ωPBE-D3(BJ)": -120.1, "CCSD(T)": -118.1, "ωB97M-V in C-PCM": -108.7}, {"member": "Si(OH)₃–N(SiH₃)₂", "ωB97M-V": -25.3, "PBE0-D3(BJ)": -22.9, "r²SCAN-D4": -28.0, "LC-ωPBE-D3(BJ)": -21.3, "CCSD(T)": -26.3, "ωB97M-V in C-PCM": -27.7}], "agreement": {"margin": 4.0, "all methods": {"on_each_member's_sign": {"agree": 2, "disagree": 0}, "on_each_pair's_order": {"agree": 1, "disagree": 0}}, "PBE0-D3(BJ) against ωB97M-V": {"on_each_member's_sign": {"agree": 2, "disagree": 0}, "on_each_pair's_order": {"agree": 1, "disagree": 0}, "mean_difference": 1.55, "mean_absolute_difference_as_percent_of_the_mean_size": 2.2, "mean_absolute_difference_in_changes_between_members_as_percent_of_their_mean_size": 1.8}, "r²SCAN-D4 against ωB97M-V": {"on_each_member's_sign": {"agree": 2, "disagree": 0}, "on_each_pair's_order": {"agree": 1, "disagree": 0}, "mean_difference": -3.55, "mean_absolute_difference_as_percent_of_the_mean_size": 5.0, "mean_absolute_difference_in_changes_between_members_as_percent_of_their_mean_size": 1.8}, "LC-ωPBE-D3(BJ) against ωB97M-V": {"on_each_member's_sign": {"agree": 2, "disagree": 0}, "on_each_pair's_order": {"agree": 1, "disagree": 0}, "mean_difference": 1.0, "mean_absolute_difference_as_percent_of_the_mean_size": 4.2, "mean_absolute_difference_in_changes_between_members_as_percent_of_their_mean_size": 6.5}, "CCSD(T) against ωB97M-V": {"on_each_member's_sign": {"agree": 2, "disagree": 0}, "on_each_pair's_order": {"agree": 1, "disagree": 0}, "mean_difference": -0.5, "mean_absolute_difference_as_percent_of_the_mean_size": 0.7, "mean_absolute_difference_in_changes_between_members_as_percent_of_their_mean_size": 1.1}, "ωB97M-V in C-PCM against ωB97M-V": {"on_each_member's_sign": {"agree": 2, "disagree": 0}, "on_each_pair's_order": {"agree": 1, "disagree": 0}, "mean_difference": 3.5, "mean_absolute_difference_as_percent_of_the_mean_size": 8.2, "mean_absolute_difference_in_changes_between_members_as_percent_of_their_mean_size": 12.7}}}]}